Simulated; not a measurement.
{"material": "amorphous Ta₀.₆Zn₀.₄O₁.₆₃N₀.₁₈ on Ge", "family": "amorphous insulators on silicon, germanium and other cubic channels", "design": {"channel": "Ge", "host": "Ta", "guest": "Zn", "share": 0.4, "nitrogen": 0.1}, "what": "one periodic stack of amorphous Ta₀.₆Zn₀.₄O₁.₆₃N₀.₁₈ and Ge(001), with two interfaces", "formula": "Ta28Zn19Ge88N10O90", "method": "A stack is periodic, with two abrupt interfaces on Ge(001), and has no native oxide, interlayer, hydrogen or fixed charge. The insulator has just enough extra anions to take the electrons of the faces' cut bonds. The insulator was melted and quenched between the faces by the learned potential PET-MAD, with every mass set to 25 u, under restraints that keep the channel whole, its back bonds free of anions, the anions apart and the film unpolarised. Then r²SCAN relaxed it for up to about eight steps at one k-point, with the channel's inner planes held, and lined up the two sides by the potentials at their atoms. The insulator's edges are medians over 6 cells of the glass alone, which PET-MAD quenched and r²SCAN relaxed. They are from PBE0 with 1/ε∞ of exact exchange, in one snapshot of PET-MAD's zero-point and 300 K vibrations. The channel's edges are HSE06's at r²SCAN's lattice, with the valence edge raised as spin–orbit coupling raises r²SCAN's. The code is our DFT code, but for the channel's lattice and spin–orbit shift and the glass's ε∞, which are VASP's.", "check_against_measurements": {"summary": "This method failed its check, against internal photoemission from one group on 12 channels and photoemission from seven groups on silicon. Between channels, a change in the insulator's conduction edge over the channel's valence edge was 0.68 eV off (root mean square), where 0.5 was allowed and predicting no change gives 0.70. A change of insulator was 0.69 eV off for electrons, against 0.64, and 0.87 for holes, against 0.92. Without silica, both were about twice as far off as predicting no change. Against internal photoemission, the conduction edges of insulators other than silica lay 0.5 eV too low on silicon, on average, and 0.5 eV too high on germanium. Barriers for holes were 0.7 eV too high on average, and Al₂O₃'s and HfO₂'s on silicon 0.9 to 2.3 eV too high. Nine of the alloy channels weren't compared, SiGe among them. The channel's gap, which the barrier for electrons subtracts, is unchecked, as are the density, the permittivity and the bonds.", "properties": {}}, "caveats": ["The potential feels no long-range field, and it sets where the ions near the interface end up, and so the interface's dipole. Melting eight pairs again in r²SCAN moved their mean barriers by up to 0.7 eV, and the standard errors leave that out.", "A stack has a gap if r²SCAN gives it over 0.3 eV at its one k-point. The others are averaged in, and the mean is unsound if they are the majority.", "By our own rule, a cell is partly crystallised if its cations' strongest Bragg peak is over half a perfect crystal's. Glassy ones have 0.15 to 0.4 of it, and some lie between.", "The hybrid's gaps of these glasses can miss those of real films by about 2 eV either way. Silica's is 9.9 eV against a measured 8.9 (Afanas'ev and Stesmans, 2000)."], "this_stack": {"electron_barrier_ev": 2.138, "hole_barrier_ev": 2.269, "r2scan_gap_at_one_k_point_ev": 0.39}, "mean_of_all_stacks": {"electron_barrier_ev": 1.821, "hole_barrier_ev": 2.585, "percent_with_a_gap": 90.0}, "partly_crystallised": false, "strongest_bragg_peak_of_the_cations": 0.255, "mean_atom_of_the_channel_faces": {"bonds_to_insulator_anions": 2.0, "bonds_to_insulator_cations": 0.062, "bonds_along_the_face": 0.0, "share_with_under_four_bonds": 0.125}, "largest_force_left_ev_angstrom": 0.244, "quench_ps": 14.7, "structure_from_learned_potential": {"lattice_angstrom": [[11.361, 0.0, 0.0], [0.0, 11.361, 0.0], [0.0, 0.0, 33.853]], "sites_fractional": [["Ge", 0.0267, 0.0234, 0.4286], ["Ge", 0.2186, 0.2236, 0.414], ["Ge", 0.0173, 0.528, 0.417], ["Ge", 0.2264, 0.7268, 0.4189], ["Ge", 0.5177, 0.0195, 0.4232], ["Ge", 0.7336, 0.214, 0.4177], ["Ge", 0.5161, 0.5103, 0.4201], ["Ge", 0.7274, 0.7275, 0.4198], ["Ge", 0.1216, 0.3793, 0.3772], ["Ge", 0.3787, 0.125, 0.379], ["Ge", 0.121, 0.8802, 0.381], ["Ge", 0.3748, 0.6217, 0.3789], ["Ge", 0.6286, 0.3704, 0.3792], ["Ge", 0.8815, 0.1088, 0.3795], ["Ge", 0.6198, 0.8738, 0.3801], ["Ge", 0.8731, 0.631, 0.3765], ["Ge", 0.995, 0.2468, 0.337], ["Ge", 0.2502, 0.9976, 0.3374], ["Ge", 0.0011, 0.756, 0.3364], ["Ge", 0.2518, 0.4996, 0.3359], ["Ge", 0.5008, 0.2518, 0.3365], ["Ge", 0.7491, 0.9946, 0.3369], ["Ge", 0.4968, 0.75, 0.3369], ["Ge", 0.7508, 0.4978, 0.3365], ["Ge", 0.125, 0.125, 0.2936], ["Ge", 0.375, 0.375, 0.2936], ["Ge", 0.125, 0.625, 0.2936], ["Ge", 0.375, 0.875, 0.2936], ["Ge", 0.625, 0.125, 0.2936], ["Ge", 0.875, 0.375, 0.2936], ["Ge", 0.625, 0.625, 0.2936], ["Ge", 0.875, 0.875, 0.2936], ["Ge", 0.0, 0.0, 0.2517], ["Ge", 0.25, 0.25, 0.2517], ["Ge", 0.0, 0.5, 0.2517], ["Ge", 0.25, 0.75, 0.2517], ["Ge", 0.5, 0.0, 0.2517], ["Ge", 0.75, 0.25, 0.2517], ["Ge", 0.5, 0.5, 0.2517], ["Ge", 0.75, 0.75, 0.2517], ["Ge", 0.125, 0.375, 0.2097], ["Ge", 0.375, 0.125, 0.2097], ["Ge", 0.125, 0.875, 0.2097], ["Ge", 0.375, 0.625, 0.2097], ["Ge", 0.625, 0.375, 0.2097], ["Ge", 0.875, 0.125, 0.2097], ["Ge", 0.625, 0.875, 0.2097], ["Ge", 0.875, 0.625, 0.2097], ["Ge", 0.0, 0.25, 0.1678], ["Ge", 0.25, 0.0, 0.1678], ["Ge", 0.0, 0.75, 0.1678], ["Ge", 0.25, 0.5, 0.1678], ["Ge", 0.5, 0.25, 0.1678], ["Ge", 0.75, 0.0, 0.1678], ["Ge", 0.5, 0.75, 0.1678], ["Ge", 0.75, 0.5, 0.1678], ["Ge", 0.125, 0.125, 0.1258], ["Ge", 0.375, 0.375, 0.1258], ["Ge", 0.125, 0.625, 0.1258], ["Ge", 0.375, 0.875, 0.1258], ["Ge", 0.625, 0.125, 0.1258], ["Ge", 0.875, 0.375, 0.1258], ["Ge", 0.625, 0.625, 0.1258], ["Ge", 0.875, 0.875, 0.1258], ["Ge", 0.9951, 0.0064, 0.0819], ["Ge", 0.2501, 0.2479, 0.0863], ["Ge", 0.0066, 0.4971, 0.0805], ["Ge", 0.2482, 0.7492, 0.0826], ["Ge", 0.5122, 0.988, 0.0867], ["Ge", 0.7513, 0.2525, 0.0857], ["Ge", 0.501, 0.5047, 0.0833], ["Ge", 0.7548, 0.7524, 0.0813], ["Ge", 0.1312, 0.3584, 0.0397], ["Ge", 0.3926, 0.1265, 0.0534], ["Ge", 0.1258, 0.8811, 0.0423], ["Ge", 0.3751, 0.6242, 0.0395], ["Ge", 0.6433, 0.3883, 0.0447], ["Ge", 0.8575, 0.1294, 0.0403], ["Ge", 0.6337, 0.8826, 0.0382], ["Ge", 0.889, 0.6345, 0.0383], ["Ge", 0.9824, 0.2561, 0.9967], ["Ge", 0.2883, 0.9972, 0.0106], ["Ge", 0.0309, 0.744, 0.991], ["Ge", 0.2997, 0.4452, 0.003], ["Ge", 0.5154, 0.2502, 0.0134], ["Ge", 0.7174, 0.036, 0.9896], ["Ge", 0.5136, 0.7435, 0.9989], ["Ge", 0.7388, 0.5334, 0.9982], ["O", 0.1779, 0.6963, 0.9788], ["O", 0.7823, 0.6908, 0.6421], ["Ta", 0.9565, 0.1302, 0.7909], ["Ta", 0.8613, 0.3757, 0.4934], ["Ta", 0.9312, 0.7546, 0.6561], ["O", 0.8125, 0.2512, 0.4618], ["O", 0.2615, 0.3921, 0.7906], ["Ta", 0.581, 0.5168, 0.7299], ["O", 0.2069, 0.2899, 0.864], ["Ta", 0.2495, 0.8758, 0.6989], ["O", 0.5892, 0.5757, 0.8669], ["O", 0.062, 0.7956, 0.8648], ["O", 0.5452, 0.126, 0.6642], ["Ta", 0.1748, 0.6276, 0.6888], ["N", 0.0873, 0.5131, 0.8884], ["O", 0.802, 0.853, 0.8752], ["N", 0.5947, 0.3612, 0.7531], ["O", 0.6093, 0.6159, 0.9991], ["Ta", 0.187, 0.4496, 0.8449], ["O", 0.9651, 0.8206, 0.6097], ["Ta", 0.1793, 0.6049, 0.9299], ["O", 0.0935, 0.2099, 0.7638], ["Ta", 0.4333, 0.6411, 0.8641], ["O", 0.5053, 0.5002, 0.6796], ["Ta", 0.4035, 0.8867, 0.9254], ["Zn", 0.4927, 0.7898, 0.6477], ["O", 0.5914, 0.0012, 0.8237], ["N", 0.9593, 0.3683, 0.9601], ["N", 0.279, 0.7361, 0.7247], ["O", 0.314, 0.3534, 0.631], ["O", 0.8493, 0.7239, 0.7183], ["N", 0.4129, 0.6887, 0.8119], ["O", 0.5002, 0.7597, 0.9468], ["O", 0.316, 0.1711, 0.7927], ["O", 0.0008, 0.6355, 0.9445], ["O", 0.833, 0.4249, 0.8812], ["O", 0.1242, 0.6226, 0.4378], ["Ta", 0.6724, 0.5512, 0.6454], ["O", 0.7891, 0.8804, 0.55], ["Ta", 0.1037, 0.0069, 0.9459], ["Zn", 0.4903, 0.679, 0.5649], ["O", 0.4849, 0.2662, 0.8213], ["O", 0.4113, 0.8112, 0.5418], ["Ta", 0.9031, 0.0806, 0.6838], ["O", 0.298, 0.049, 0.8638], ["O", 0.2499, 0.4777, 0.954], ["Ta", 0.4183, 0.4869, 0.6244], ["O", 0.1222, 0.7887, 0.672], ["O", 0.9559, 0.4259, 0.7422], ["Zn", 0.9607, 0.8737, 0.7429], ["O", 0.6894, 0.9256, 0.7018], ["O", 0.2868, 0.5767, 0.6546], ["O", 0.9325, 0.9097, 0.6852], ["O", 0.5783, 0.4362, 0.6143], ["Ta", 0.741, 0.9166, 0.8292], ["O", 0.4041, 0.3369, 0.989], ["O", 0.774, 0.1773, 0.6941], ["O", 0.4414, 0.8236, 0.8726], ["O", 0.4617, 0.9706, 0.4693], ["O", 0.61, 0.6896, 0.6961], ["Zn", 0.0681, 0.0203, 0.5156], ["O", 0.3205, 0.9221, 0.7996], ["O", 0.9444, 0.477, 0.4599], ["O", 0.3823, 0.8964, 0.9862], ["O", 0.7237, 0.4322, 0.5147], ["O", 0.0421, 0.0261, 0.8959], ["Ta", 0.4251, 0.3338, 0.7683], ["O", 0.5308, 0.6494, 0.6232], ["O", 0.4759, 0.4637, 0.4668], ["Ta", 0.931, 0.4816, 0.9233], ["O", 0.0523, 0.4142, 0.8117], ["O", 0.7767, 0.7795, 0.4654], ["Zn", 0.5815, 0.539, 0.5002], ["Zn", 0.8864, 0.4151, 0.8267], ["O", 0.2311, 0.979, 0.5178], ["Ta", 0.106, 0.381, 0.7543], ["Ta", 0.0279, 0.683, 0.8252], ["Zn", 0.9638, 0.4731, 0.6279], ["O", 0.6068, 0.3475, 0.9315], ["O", 0.4923, 0.0181, 0.9232], ["O", 0.8698, 0.2619, 0.8029], ["Ta", 0.2318, 0.0374, 0.7725], ["O", 0.0029, 0.0725, 0.5636], ["O", 0.8012, 0.4821, 0.6122], ["Zn", 0.3934, 0.1296, 0.6854], ["O", 0.6639, 0.6269, 0.7666], ["Ta", 0.6569, 0.0141, 0.6554], ["Zn", 0.6697, 0.4702, 0.9023], ["Zn", 0.8854, 0.544, 0.7091], ["Zn", 0.6133, 0.1683, 0.8341], ["O", 0.0592, 0.3359, 0.6147], ["Ta", 0.1786, 0.273, 0.6516], ["O", 0.2337, 0.9081, 0.9228], ["O", 0.2877, 0.7756, 0.4643], ["N", 0.1268, 0.1399, 0.4436], ["O", 0.1259, 0.9525, 0.7367], ["O", 0.3299, 0.0178, 0.7264], ["Zn", 0.7049, 0.3126, 0.7122], ["O", 0.162, 0.3432, 0.7004], ["O", 0.7868, 0.853, 0.7798], ["O", 0.4241, 0.5056, 0.7556], ["O", 0.9811, 0.9618, 0.4725], ["O", 0.3033, 0.68, 0.9043], ["N", 0.637, 0.6537, 0.537], ["Zn", 0.7064, 0.6325, 0.8233], ["O", 0.6816, 0.1553, 0.8846], ["O", 0.4302, 0.2281, 0.8965], ["Ta", 0.6929, 0.7808, 0.733], ["N", 0.7315, 0.4788, 0.6944], ["O", 0.2348, 0.0871, 0.9713], ["Zn", 0.3046, 0.6298, 0.7698], ["N", 0.0086, 0.5921, 0.6671], ["O", 0.6283, 0.7828, 0.8309], ["O", 0.3854, 0.5441, 0.5758], ["N", 0.603, 0.1521, 0.9815], ["O", 0.8573, 0.0378, 0.8252], ["O", 0.001, 0.8689, 0.9569], ["O", 0.345, 0.4978, 0.8607], ["O", 0.2502, 0.1303, 0.6548], ["O", 0.9502, 0.3288, 0.5345], ["Zn", 0.758, 0.5376, 0.5613], ["O", 0.3886, 0.2604, 0.7235], ["Zn", 0.1571, 0.9497, 0.859], ["Ta", 0.5731, 0.191, 0.9232], ["O", 0.0105, 0.1243, 0.9698], ["O", 0.3668, 0.8826, 0.6616], ["Ta", 0.7734, 0.7462, 0.5212], ["O", 0.9089, 0.0579, 0.7439], ["O", 0.6289, 0.6141, 0.4366], ["O", 0.1644, 0.54, 0.7373], ["O", 0.8843, 0.6363, 0.5349], ["O", 0.0957, 0.0365, 0.8113], ["Ta", 0.3484, 0.8862, 0.4998], ["Ta", 0.4765, 0.848, 0.8097], ["O", 0.8784, 0.6006, 0.8268], ["O", 0.5431, 0.842, 0.76], ["O", 0.7772, 0.5384, 0.9467], ["O", 0.8158, 0.0431, 0.6336], ["Ta", 0.338, 0.1981, 0.8515], ["O", 0.6252, 0.1216, 0.4394], ["O", 0.5947, 0.9062, 0.6234], ["Zn", 0.943, 0.8709, 0.9004], ["Zn", 0.8975, 0.9572, 0.5838], ["Zn", 0.0041, 0.2292, 0.5755], ["O", 0.021, 0.7715, 0.7822], ["O", 0.1758, 0.611, 0.8168], ["O", 0.025, 0.1689, 0.6683]]}, "structure_after_r2scan": {"lattice_angstrom": [[11.361, 0.0, 0.0], [0.0, 11.361, 0.0], [0.0, 0.0, 33.853]], "sites_fractional": [["Ge", 0.022, 0.0201, 0.4263], ["Ge", 0.2137, 0.2258, 0.4129], ["Ge", 0.0161, 0.5267, 0.4147], ["Ge", 0.2269, 0.7237, 0.4162], ["Ge", 0.5122, 0.0178, 0.4196], ["Ge", 0.7282, 0.2127, 0.4143], ["Ge", 0.5137, 0.5081, 0.4171], ["Ge", 0.7227, 0.7278, 0.4179], ["Ge", 0.1215, 0.3809, 0.3757], ["Ge", 0.3721, 0.1232, 0.3777], ["Ge", 0.1223, 0.8794, 0.3808], ["Ge", 0.3742, 0.6204, 0.377], ["Ge", 0.6269, 0.3699, 0.3775], ["Ge", 0.8792, 0.1089, 0.3781], ["Ge", 0.6185, 0.8734, 0.3784], ["Ge", 0.8711, 0.6317, 0.3763], ["Ge", 0.9951, 0.2465, 0.3362], ["Ge", 0.248, 0.996, 0.3359], ["Ge", 0.0009, 0.7555, 0.336], ["Ge", 0.2509, 0.4994, 0.3343], ["Ge", 0.498, 0.2495, 0.3357], ["Ge", 0.748, 0.9948, 0.3354], ["Ge", 0.4963, 0.7491, 0.3355], ["Ge", 0.7503, 0.4981, 0.3356], ["Ge", 0.125, 0.125, 0.2936], ["Ge", 0.375, 0.375, 0.2936], ["Ge", 0.125, 0.625, 0.2936], ["Ge", 0.375, 0.875, 0.2936], ["Ge", 0.625, 0.125, 0.2936], ["Ge", 0.875, 0.375, 0.2936], ["Ge", 0.625, 0.625, 0.2936], ["Ge", 0.875, 0.875, 0.2936], ["Ge", 0.0, 0.0, 0.2517], ["Ge", 0.25, 0.25, 0.2517], ["Ge", 0.0, 0.5, 0.2517], ["Ge", 0.25, 0.75, 0.2517], ["Ge", 0.5, 0.0, 0.2517], ["Ge", 0.75, 0.25, 0.2517], ["Ge", 0.5, 0.5, 0.2517], ["Ge", 0.75, 0.75, 0.2517], ["Ge", 0.125, 0.375, 0.2097], ["Ge", 0.375, 0.125, 0.2097], ["Ge", 0.125, 0.875, 0.2097], ["Ge", 0.375, 0.625, 0.2097], ["Ge", 0.625, 0.375, 0.2097], ["Ge", 0.875, 0.125, 0.2097], ["Ge", 0.625, 0.875, 0.2097], ["Ge", 0.875, 0.625, 0.2097], ["Ge", 0.0, 0.25, 0.1678], ["Ge", 0.25, 0.0, 0.1678], ["Ge", 0.0, 0.75, 0.1678], ["Ge", 0.25, 0.5, 0.1678], ["Ge", 0.5, 0.25, 0.1678], ["Ge", 0.75, 0.0, 0.1678], ["Ge", 0.5, 0.75, 0.1678], ["Ge", 0.75, 0.5, 0.1678], ["Ge", 0.125, 0.125, 0.1258], ["Ge", 0.375, 0.375, 0.1258], ["Ge", 0.125, 0.625, 0.1258], ["Ge", 0.375, 0.875, 0.1258], ["Ge", 0.625, 0.125, 0.1258], ["Ge", 0.875, 0.375, 0.1258], ["Ge", 0.625, 0.625, 0.1258], ["Ge", 0.875, 0.875, 0.1258], ["Ge", 0.9961, 0.0041, 0.0821], ["Ge", 0.2467, 0.2502, 0.0868], ["Ge", 0.0046, 0.4973, 0.0804], ["Ge", 0.2449, 0.7504, 0.0819], ["Ge", 0.5067, 0.994, 0.0863], ["Ge", 0.7458, 0.2563, 0.0857], ["Ge", 0.4977, 0.5076, 0.0836], ["Ge", 0.7555, 0.7513, 0.0813], ["Ge", 0.1278, 0.3575, 0.0392], ["Ge", 0.3828, 0.1275, 0.0519], ["Ge", 0.1205, 0.8789, 0.0397], ["Ge", 0.3671, 0.6212, 0.0386], ["Ge", 0.6372, 0.3915, 0.0441], ["Ge", 0.867, 0.1385, 0.0415], ["Ge", 0.6201, 0.8701, 0.039], ["Ge", 0.8868, 0.633, 0.037], ["Ge", 0.9871, 0.2542, 0.9945], ["Ge", 0.2787, 0.9985, 0.0091], ["Ge", 0.023, 0.7422, 0.989], ["Ge", 0.2927, 0.4428, 0.0021], ["Ge", 0.5073, 0.2544, 0.0145], ["Ge", 0.6946, 0.0522, 0.0086], ["Ge", 0.5003, 0.7377, 0.997], ["Ge", 0.7316, 0.5374, 0.9984], ["O", 0.1689, 0.6874, 0.9784], ["O", 0.7527, 0.6862, 0.6413], ["Ta", 0.9215, 0.1283, 0.792], ["Ta", 0.8587, 0.3717, 0.49], ["Ta", 0.8995, 0.7535, 0.6567], ["O", 0.8021, 0.2501, 0.4589], ["O", 0.2351, 0.3845, 0.7889], ["Ta", 0.5515, 0.5218, 0.7285], ["O", 0.1982, 0.2912, 0.8609], ["Ta", 0.2194, 0.8724, 0.7003], ["O", 0.5783, 0.5725, 0.8675], ["O", 0.0455, 0.7876, 0.8556], ["O", 0.5137, 0.126, 0.6624], ["Ta", 0.1478, 0.6251, 0.6892], ["N", 0.0782, 0.5071, 0.8874], ["O", 0.803, 0.8926, 0.8701], ["N", 0.5706, 0.3624, 0.751], ["O", 0.6003, 0.6157, 0.9951], ["Ta", 0.1833, 0.4525, 0.8415], ["O", 0.933, 0.8183, 0.61], ["Ta", 0.1701, 0.5975, 0.9295], ["O", 0.0812, 0.1983, 0.7624], ["Ta", 0.4244, 0.6441, 0.8639], ["O", 0.4748, 0.5031, 0.6789], ["Ta", 0.3923, 0.8902, 0.9264], ["Zn", 0.471, 0.7832, 0.6534], ["O", 0.5509, 0.9966, 0.8288], ["N", 0.9571, 0.37, 0.9604], ["N", 0.2514, 0.7312, 0.7252], ["O", 0.2853, 0.3548, 0.6293], ["O", 0.8128, 0.7262, 0.716], ["N", 0.4039, 0.6954, 0.8123], ["O", 0.4885, 0.7583, 0.9449], ["O", 0.297, 0.1656, 0.7947], ["O", 0.9919, 0.6354, 0.9424], ["O", 0.8201, 0.4218, 0.8828], ["O", 0.1228, 0.622, 0.4348], ["Ta", 0.6485, 0.5428, 0.6407], ["O", 0.7623, 0.8934, 0.5473], ["Ta", 0.0936, 0.0012, 0.9434], ["Zn", 0.4739, 0.6822, 0.5643], ["O", 0.475, 0.2558, 0.8197], ["O", 0.3993, 0.8158, 0.5396], ["Ta", 0.8756, 0.0814, 0.6824], ["O", 0.2853, 0.0468, 0.8665], ["O", 0.2443, 0.4707, 0.9527], ["Ta", 0.39, 0.4877, 0.6238], ["O", 0.0933, 0.7863, 0.6728], ["O", 0.9286, 0.4112, 0.7375], ["Zn", 0.9329, 0.8656, 0.7429], ["O", 0.6599, 0.9286, 0.7023], ["O", 0.2577, 0.5778, 0.6536], ["O", 0.9038, 0.9112, 0.6853], ["O", 0.548, 0.4286, 0.6134], ["Ta", 0.7095, 0.9173, 0.8276], ["O", 0.3984, 0.3357, 0.9876], ["O", 0.7403, 0.1743, 0.6896], ["O", 0.4236, 0.826, 0.8729], ["O", 0.4539, 0.9701, 0.4654], ["O", 0.5615, 0.7034, 0.7004], ["Zn", 0.0506, 0.0094, 0.5162], ["O", 0.2786, 0.9254, 0.8011], ["O", 0.948, 0.4708, 0.4577], ["O", 0.3776, 0.8966, 0.9867], ["O", 0.7264, 0.4439, 0.5096], ["O", 0.0422, 0.0158, 0.8923], ["Ta", 0.4067, 0.3277, 0.7687], ["O", 0.5122, 0.6478, 0.6231], ["O", 0.4721, 0.4619, 0.4637], ["Ta", 0.9232, 0.4799, 0.923], ["O", 0.0345, 0.4634, 0.8074], ["O", 0.764, 0.7832, 0.464], ["Zn", 0.5744, 0.543, 0.4969], ["Zn", 0.8762, 0.4278, 0.8298], ["O", 0.2151, 0.979, 0.5094], ["Ta", 0.0782, 0.3775, 0.7529], ["Ta", 0.0156, 0.6635, 0.8188], ["Zn", 0.9411, 0.4716, 0.6268], ["O", 0.5996, 0.3469, 0.9344], ["O", 0.4803, 0.0226, 0.9241], ["O", 0.8922, 0.2791, 0.8055], ["Ta", 0.1899, 0.054, 0.77], ["O", 0.9855, 0.0634, 0.5636], ["O", 0.7785, 0.4789, 0.6082], ["Zn", 0.3642, 0.1281, 0.6847], ["O", 0.6386, 0.6299, 0.7659], ["Ta", 0.6286, 0.0159, 0.6553], ["Zn", 0.6581, 0.4714, 0.9046], ["Zn", 0.8564, 0.5394, 0.7075], ["Zn", 0.6159, 0.1644, 0.831], ["O", 0.0343, 0.3339, 0.6128], ["Ta", 0.1518, 0.2709, 0.6504], ["O", 0.2234, 0.8965, 0.9252], ["O", 0.291, 0.7702, 0.4612], ["N", 0.0901, 0.1631, 0.434], ["O", 0.093, 0.9463, 0.7379], ["O", 0.2909, 0.0223, 0.7264], ["Zn", 0.6745, 0.3116, 0.7091], ["O", 0.1396, 0.3361, 0.7001], ["O", 0.7735, 0.8618, 0.7788], ["O", 0.4009, 0.5025, 0.757], ["O", 0.9737, 0.9595, 0.4699], ["O", 0.2894, 0.672, 0.9021], ["N", 0.6205, 0.6565, 0.5353], ["Zn", 0.6848, 0.6323, 0.8225], ["O", 0.6666, 0.1579, 0.8854], ["O", 0.4202, 0.2338, 0.897], ["Ta", 0.6619, 0.7859, 0.7345], ["N", 0.7007, 0.4815, 0.6921], ["O", 0.2249, 0.0832, 0.9687], ["Zn", 0.294, 0.6379, 0.7708], ["N", 0.98, 0.5911, 0.6663], ["O", 0.6126, 0.7851, 0.833], ["O", 0.3623, 0.5504, 0.5758], ["N", 0.5962, 0.1491, 0.9828], ["O", 0.7675, 0.0835, 0.8126], ["O", 0.9881, 0.8652, 0.9541], ["O", 0.3388, 0.4969, 0.8566], ["O", 0.2247, 0.1292, 0.6521], ["O", 0.9419, 0.318, 0.5315], ["Zn", 0.7493, 0.545, 0.5574], ["O", 0.3655, 0.255, 0.7242], ["Zn", 0.1509, 0.9396, 0.8521], ["Ta", 0.5615, 0.1923, 0.9238], ["O", 0.0005, 0.1227, 0.9661], ["O", 0.339, 0.8784, 0.6637], ["Ta", 0.7546, 0.756, 0.52], ["O", 0.8866, 0.0746, 0.7412], ["O", 0.6239, 0.6142, 0.4337], ["O", 0.1342, 0.5304, 0.7353], ["O", 0.8708, 0.6553, 0.5356], ["O", 0.0508, 0.0311, 0.8107], ["Ta", 0.34, 0.8875, 0.4965], ["Ta", 0.4389, 0.8644, 0.8117], ["O", 0.8547, 0.6044, 0.8274], ["O", 0.5214, 0.8577, 0.7643], ["O", 0.771, 0.5381, 0.9472], ["O", 0.7874, 0.0395, 0.632], ["Ta", 0.3292, 0.1942, 0.8523], ["O", 0.6165, 0.1233, 0.4349], ["O", 0.5673, 0.9015, 0.6258], ["Zn", 0.943, 0.8588, 0.8956], ["Zn", 0.8688, 0.9577, 0.5847], ["Zn", 0.9861, 0.2213, 0.5742], ["O", 0.0006, 0.7371, 0.7728], ["O", 0.1796, 0.6177, 0.8163], ["O", 0.9976, 0.1683, 0.6656]]}, "definitions": "The barrier for holes is the channel's valence edge less the insulator's, and that for electrons is the insulator's conduction edge less the channel's. By our own rule, the glass's valence edge passes over one filled level for every 20 anions, which in oxides usually puts it 0.2 to 0.7 eV under the highest, and with nitrogen can put it further. Its conduction edge passes over up to as many empty levels that are spread over fewer than ten atoms.", "run_times": ["r²SCAN and HSE06 on the channel's crystal in our DFT code (8 atoms): 44 s on 16 vCPUs (Intel Xeon).", "melt, quench and vibrations of the glass with PET-MAD, 6 runs (107 atoms): 2,557 to 2,796 s each on 4 vCPUs (AMD EPYC).", "r²SCAN relaxation of the glass in our DFT code, 6 runs (107 atoms): 301 to 805 s each on 16 vCPUs (AMD EPYC, Intel Xeon).", "levels of the glass in our DFT code, once with HSE06 and twice with dielectric-dependent PBE0, 6 runs (107 atoms): 282 to 691 s each on 16 vCPUs (AMD EPYC, Intel Xeon).", "melt and quench of the insulator on the channel with PET-MAD, 10 runs (235 atoms): 1,018 to 1,513 s each on 16 vCPUs (AMD EPYC).", "r²SCAN relaxation of the stack in our DFT code, 10 runs (235 atoms): 242 to 558 s each on 16 vCPUs (AMD EPYC, Intel Xeon)."]}